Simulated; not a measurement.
{"material": "amorphous Ga₇₉Ge₂₁ oxide", "nominal_atomic_percent": {"Ga": 30.33, "Ge": 8.06, "O": 61.61}, "how_its_cells_were_made": "The learned potential PET-MAD-S 1.6 cooled 6 melts of about 99 atoms (starting temperature 3200 to 3600 K) at 71 to 80 K/ps, with its pressure corrected to DFT's, to 45% of their starting temperature, and then to 300 K in a few ps. VASP, in r²SCAN+rVV10 without spin, then relaxed each glass's atoms and volume at 0 K. Springs kept the hot anions from pairing. So fast a quench leaves more disorder than a real glass has, and the composition may really crystallise or unmix.", "cells": 6, "density": {"method": "The volume that VASP's r²SCAN+rVV10 gave after the learned potential's quench.", "known_error": "It was 4% from the measured density (root mean square) in 45 oxide glasses and dense films.", "g_per_cm3": 5.0}, "thermal_conductivity": {"method": "Calculated by the harmonic theory of Allen and Feldman, in r²SCAN+rVV10 without spin, by our plane-wave PAW DFT code. That relaxed each cell's atoms again at its volume, to 0.003 eV/Å, and found its force constants by perturbation theory, at 500 eV and Γ. They were interpolated to 4×4×4 wavevectors, with the long-ranged forces of the Born charges. A mode's diffusivity sums its couplings to the others by the heat flux, and we gave that sum's delta function a Gaussian's standard deviation of 1.1 to 1.2 meV, which is four spacings of the lower half of the modes. The modes have Bose–Einstein statistics, and the structure is frozen at every temperature. Anharmonicity, the long free paths of sound waves, any electrons' heat and a film's interfaces are left out.", "known_error": "It usually reads low, and it failed its check on films. For about 55 bulk oxide glasses at room temperature, it gave a median 0.8 of the measured value, and 0.65 to 1.1 for eight in ten. About a quarter of those were measured as diffusivities, which we multiplied by our own heat capacities. For 19 oxide and nitride films the median was 0.8 too, but that range was 0.5 to 1.6, and it predicted the changes between one laboratory's films no better than assuming none. In–Zn and In–Ga–Zn oxides read 0.45 to 0.75, and no oxide of Hf or Zr could be checked. Other temperatures are nearly unchecked, and the cold values can be much lower still, as Si₃N₄'s was at 100 K.", "numerical_tests": "In tests on three to fourteen oxide cells each, other k-points, a higher cutoff or HSE06 moved the value at 300 K by under 2%. Twice the atoms moved Al₂O₃'s by 2%, and SiO₂'s by −1 ± 8%. VASP's force constants, with our own sum, agreed within 3% in two cells.", "cautions": ["Some of these results are doubtful; see the notes after them."], "at_300_k_w_per_m_k": 0.838, "its_standard_error_over_the_cells": 0.02, "by_cell_at_300_k_w_per_m_k": {"1": 0.808, "2": 0.875, "3": 0.828, "4": 0.772, "5": 0.832, "6": 0.913}, "thermal_diffusivity_at_300_k_mm2_per_s": 0.34, "by_temperature_w_per_m_k": {"100 K": 0.46, "150 K": 0.615, "200 K": 0.717, "250 K": 0.788, "300 K": 0.838, "400 K": 0.901, "500 K": 0.936, "600 K": 0.957}, "notes_on_the_results": {"cautions": ["In cell 5, some interpolated modes away from Γ are imaginary, and are left out."]}}, "minimum_thermal_conductivity": {"method": "Cahill and Pohl's formula, for comparison, with the speeds of sound from Voigt's averages of VASP's r²SCAN+rVV10 elastic constants. For those a learned potential proposed how the ions follow a strain.", "known_error": "For about 75 oxides and nitrides, the value at 300 K was a median 1.0 times the measured one, and 0.7 to 1.6 for eight in ten. Such cells' Young's moduli average about a fifth under the measured ones, so the speeds are probably a tenth low.", "longitudinal_and_transverse_speeds_km_per_s": [5.23, 2.71], "at_300_k_w_per_m_k": 0.99, "at_high_temperature_w_per_m_k": 1.1}, "thermodynamics": {"method": "Our harmonic sums over the same r²SCAN+rVV10 modes of our DFT code, at constant volume.", "known_error": "They weren't checked against measurements. They leave out anharmonicity, expansion, the glass transition and the configurational entropy.", "heat_capacity_j_per_g_k": {"100 K": 0.203, "150 K": 0.305, "200 K": 0.385, "250 K": 0.447, "300 K": 0.494, "400 K": 0.556, "500 K": 0.593, "600 K": 0.616}, "vibrational_entropy_at_300_k_j_per_k_and_mole_of_atoms": 18.9, "zero_point_energy_mev_per_atom": 73.4}, "vibrations": {"method": "Our sums over the same harmonic r²SCAN+rVV10 modes and Allen–Feldman diffusivities of our DFT code, with the cells pooled. A participation ratio is 1 where all atoms share a mode's energy equally.", "known_error": "They weren't checked against measurements. In four cells of various glasses, VASP's wavenumbers agreed within about 5 cm⁻¹ (root mean square). So small a cell describes the lowest band poorly, and overstates a localised mode's participation ratio.", "columns": ["per cent of the modes", "their mean diffusivity in mm²/s", "per cent of the conductivity at 300 K", "their mean participation ratio at Γ", "per cent of the infrared intensity at Γ, by the Born charges of every cell"], "by_wavenumber_per_cm": {"0 to 100": [7.6, 0.646, 19.7, 0.34, 1.0], "100 to 200": [19.3, 0.445, 33.2, 0.4, 4.2], "200 to 300": [17.3, 0.352, 21.8, 0.43, 10.6], "300 to 400": [13.1, 0.245, 10.4, 0.38, 12.4], "400 to 500": [8.8, 0.173, 4.2, 0.23, 14.4], "500 to 600": [10.4, 0.191, 4.6, 0.23, 23.7], "600 to 700": [9.1, 0.202, 3.5, 0.19, 17.3], "700 to 800": [7.4, 0.171, 2.0, 0.14, 8.4], "800 to 900": [5.5, 0.082, 0.6, 0.07, 5.9], "900 to 1000": [1.4, 0.037, 0.0, 0.03, 2.1], "1000 to 1100": [0.1, 0.015, 0.0, 0.01, 0.2]}}, "dielectric_response": {"method": "Perturbation theory in r²SCAN+rVV10 by our DFT code, on a shifted 2×2×2 mesh, with the ions' part from the harmonic modes at Γ. One soft mode can dominate that part in a cell, so these are medians over every cell.", "known_error": "These weren't themselves checked against measurements. In 356 oxide cells both constants were a median 2% above those of a method in VASP, whose static constant erred by about 25% against measured oxides. That one was 1.6 to 1.8 times too high for five of nine films with much La or Zr, and only 0.4 to 0.6 of the four highest measured constants, those of Nb₂O₅, SrTa₂O₆, LaLuO₃ and a bismuth borate.", "electronic_dielectric_constant": 3.43, "static_dielectric_constant": 11.6, "mean_born_charges_e": {"Ga": 2.97, "Ge": 3.49, "O": -1.91}}, "run_times": ["r²SCAN+rVV10 relaxation, perturbation theory with a field and Allen–Feldman sums in our DFT code, 6 runs (99 atoms): 496 to 706 s each on 16 vCPUs (AMD EPYC)."]}